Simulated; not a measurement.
{"formula": "Sb2O3", "space_group": "P2_12_12_1", "property": "spin–orbit splittings at the band edges", "method": {"name": "r²SCAN with spin–orbit coupling", "program": "dft", "known_error": "In our tests on 11 semiconductors with no atom heavier than tellurium, r²SCAN's split-off energies were typically 5% under the measured ones (in Carrier and Wei, arXiv:cond-mat/0403409), while its gaps are usually too narrow, and its spin splittings have had only one test against measurement (Sakano et al., arXiv:1205.3005)."}, "notes": ["The bands, and so the gap, were made self-consistent with spin–orbit coupling, with no atom moved.", "Coordinates of k are in the reciprocal axes of the conventional cell.", "The remaining notes are on the crystal's structure and ground state.", "The measured crystal that matches it was made under high pressure, and may be only metastable at normal pressure.", "A real form can lie above another if it is made at high pressure or temperature. DFT can also misrank two forms, as r²SCAN puts rutile above anatase, and hcp Co above bcc.", "The gap in r²SCAN is typically 20 to 30% too narrow, by our tests."], "structure": {"cell": {"a": 7.612, "b": 7.719, "c": 11.809}, "sites": [["Sb", "4a", 0.0079, 0.0119, 0.243], ["Sb", "4a", 0.0377, 0.566, 0.7617], ["Sb", "4a", 0.2312, 0.2421, 0.0168], ["Sb", "4a", 0.222, 0.2904, 0.4851], ["O", "4a", 0.0146, 0.3598, 0.3922], ["O", "4a", 0.0654, 0.6848, 0.614], ["O", "4a", 0.0613, 0.2188, 0.1432], ["O", "4a", 0.1358, 0.7649, 0.8504], ["O", "4a", 0.1556, 0.4831, 0.9905], ["O", "4a", 0.2555, 0.4275, 0.7474]], "relaxed_in": "r²SCAN", "starting_structure": "a calculated one from the Materials Project"}, "values": {"r²SCAN_gap_without_the_coupling_eV": 2.95, "r²SCAN_gap_with_the_coupling_eV": 2.91, "valence_top_at": "near k = (0.42, 0, 0)", "conduction_bottom_at": "Γ", "valence_spin_splitting_meV": 25, "conduction_spin_splitting_meV": 0, "conduction_spin_splitting_coefficient_α_eV_Å": 0.09}, "measured": ["Measured on Sb2O3 (senarmontite, Fd-3m): band gap 4.2 eV.", "Measured on Sb2O3 (phase not stated): band gap 4.2 eV."], "ground_state": {"method": "r²SCAN", "program": "dft", "energy_above_hull_meV_per_atom": 33, "magnetic_order": "none"}, "notes_on_the_results": {"notes": ["Without the coupling, neither edge is a threefold level that lies clear of the other bands, so no split-off energy is given.", "Spins at the valence edge: the band's two branches lie 25 meV apart. The edge lies 0.069 Å⁻¹ from the zone-boundary point k = (0.5, 0, 0), where time reversal makes them meet, and 16 meV higher than the band there. The mean of the two branches is higher at the edge too, and without the coupling the edge already lies 0.09 Å⁻¹ from that point. So it has been moved by something besides the splitting, and no linear coefficient describes it. Close to that point the band's branches part by 2αk, with α of 0.39 eV Å along [1 0 0] and next to nothing across it, which doesn't count as the edge's.", "Spins at the conduction edge: the band's two branches lie within 1 meV of each other. Near Γ they part by 2αk, with a linear coefficient α of 0.09 eV Å across [1 0 0] and 0.07 along it. The spins point towards the point or away from it, in a radial pattern, one way where k lies along [0 0 1] and the other way where it lies across that. Their component along any one axis makes up at most 38% of their squared length, with each direction of k weighted by its splitting squared. Rashba's pattern makes up 0% of the spins' squared length, with the same weights.", "The remaining notes are on the crystal's structure and ground state.", "The crystal lies 33 meV per atom above another structure of this formula, a measured one (COD 9007609) in space group Fd-3m, made of separate Sb₄O₆ molecules."]}, "run_times": {"this_property": ["r²SCAN+SOC single point with band energies (40 atoms, 18 k-points, with a search for the band edges over many further k-points): 9.9 min on 16 vCPUs (Intel Xeon)."]}}